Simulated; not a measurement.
{"formula": "KAsSe2", "space_group": "Cc", "property": "piezoelectric response", "method": {"name": "r²SCAN+rVV10, from the Berry phases and stresses of strained cells, the Born charges and the vibrations at Γ, at 0 K, with the response to a field in r²SCAN", "program": "dft", "known_error": "In our tests of r²SCAN on three crystals like wurtzite, d₃₃ was 2 to 20% from the measured one, and a soft crystal's coefficients, or those whose electrons' and atoms' parts largely cancel, can be much further off."}, "notes": ["The coefficients are the independent ones of one domain, in Voigt's notation, with x along a and y in the plane of a and b. e is for a held strain, and d for a free crystal. Both change sign in the inverted crystal.", "The remaining notes are on the crystal's structure and ground state.", "The gap in r²SCAN+rVV10 is typically 20 to 30% too narrow, by our tests."], "structure": {"cell": {"a": 7.725, "b": 10.443, "c": 12.548, "beta": 106.95}, "sites": [["K", "4a", 0, 0.0304, 0], ["K", "4a", 0.205, 0.2778, 0.7652], ["As", "4a", 0.1005, 0.4086, 0.092], ["As", "4a", 0.2771, 0.1775, 0.3233], ["Se", "4a", 0.0565, 0.0242, 0.2613], ["Se", "4a", 0.106, 0.3786, 0.2885], ["Se", "4a", 0.3022, 0.2615, 0.0567], ["Se", "4a", 0.3045, 0.1973, 0.5234]], "relaxed_in": "r²SCAN+rVV10", "starting_structure": "a measured one from the Crystallography Open Database"}, "values": {"largest_longitudinal_e_C_per_m2": 0.17, "largest_longitudinal_d_pC_per_N": 7.6, "largest_shear_d_pC_per_N": 15.5, "size_of_hydrostatic_d_pC_per_N": 10.7, "largest_longitudinal_g_mV_m_per_N": 120, "largest_thickness_coupling_k2_percent": 1.1, "largest_shear_thickness_coupling_k2_percent": 1.5, "largest_clamped_film_e31f_C_per_m2": 0.21, "largest_harvesting_figure_GPa": 0.53, "e_C_per_m2": {"e11": 0.13, "e12": -0.02, "e13": 0.05, "e15": -0.05, "e24": 0.04, "e26": 0.04, "e31": 0.03, "e32": 0.16, "e33": 0.16, "e35": -0.08}, "d_pC_per_N": {"d11": 6.7, "d12": -3.8, "d13": 0.9, "d15": -6.7, "d24": 6.7, "d26": 3.6, "d31": -2.2, "d32": 8.2, "d33": 4.0, "d35": -12.1}, "elastic_constants_GPa": {"C11": 27.0, "C12": 10.1, "C13": 7.3, "C22": 22.1, "C23": 5.0, "C33": 46.4, "C44": 5.8, "C55": 8.8, "C66": 10.9, "C15": 2.3, "C25": 1.7, "C35": 3.8, "C46": 0.8}}, "ground_state": {"method": "r²SCAN+rVV10", "program": "dft", "energy_above_hull_meV_per_atom": 0, "magnetic_order": "none"}, "notes_on_the_results": {"notes": ["The longitudinal e is largest in size along (x, y, z) = (−0.16, 0.00, 0.99), at +0.17 C/m². Of that, −0.37 comes from the electrons with the atoms held, and +0.54 from the atoms' shifts, to which the vibration at 197 cm⁻¹ (52% As and 48% Se, by kinetic energy) gives +0.40.", "A plate's most nearly longitudinal thickness vibration has a coupling k² of up to 1.1%, with the plate's normal along (x, y, z) = (−0.98, 0.00, 0.18). Along it, the static permittivity with the cell held is 7.0, and the stiffness against stretching is 25 GPa. A shear thickness vibration's k² is up to 1.5%, with the normal along (x, y, z) = (0.19, 0.46, 0.87). Its motion is along (x, y, z) = (−0.65, 0.76, 0.01), with an e of 0.10 C/m² in size and a stiffness at zero field of 7.3 GPa. The static permittivity along that normal is 9.2.", "In a film that its substrate holds in the plane, the transverse coefficient e₃₁,f, which is the charge on its faces for a stretch in the plane, is up to 0.21 C/m² in size, with the film's normal along (x, y, z) = (0.75, 0.00, 0.67). With that normal, e₃₁,f is +0.21 C/m² for a stretch along (x, y, z) = (−0.67, 0.00, 0.75), against +0.08 for one across that. Of the +0.21, −0.23 comes from the electrons with the atoms held, and +0.44 from the atoms' shifts, to which the vibration at 197 cm⁻¹ (52% As and 48% Se, by kinetic energy) gives +0.34. The harvesting figure e₃₁,f²/ε is up to 0.53 GPa, with the normal along (x, y, z) = (0.79, 0.00, 0.62), where the film's relative permittivity is 9.1.", "In size, the largest longitudinal d is 7.6 pC/N, along (x, y, z) = (−0.98, 0.00, 0.18). The largest voltage coefficient g of a plate with electrodes on its faces, which is d over the free crystal's permittivity, both along its normal, is 120 mV m/N, along (x, y, z) = (−0.98, 0.00, 0.20). The largest shear coefficient of any cut is 15.5 pC/N in size, with the field along (x, y, z) = (−0.41, 0.00, 0.91), and the shear in the plane normal to the field. The hydrostatic coefficient, which is the polarisation that an equal pressure on all sides gives, is 10.7 pC/N in size."]}, "run_times": {"this_property": ["r²SCAN+rVV10 finite-difference Γ-point phonons with their ground state (16 atoms, 45 k-points): 8.1 min on 16 vCPUs (Intel Xeon).", "r²SCAN DFPT permittivity and Born charges with their ground state (16 atoms, 45 k-points, further k-points of its own for the field's response): 4.2 min on 4 vCPUs (Intel Xeon 6975P-C).", "r²SCAN+rVV10 single point with Berry-phase polarisation, 9 runs (16 atoms, 75 k-points): 14 to 29 s each on 16 vCPUs, summing to 3.2 min.", "Together these used 3.3 vCPU-hours."]}}